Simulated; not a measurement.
{"formula": "LaSb3S6", "space_group": "P2_1/m", "property": "Mössbauer parameters", "of": {"nucleus": "121Sb"}, "method": {"name": "r²SCAN+rVV10", "program": "dft", "known_error": "In our tests its isomer shifts missed 16 measured ones by 0.5 mm/s on average, and its quadrupole couplings missed 83 measured ones of various elements, three of them Sb's, by 10% in the median."}, "notes": ["The parameters are for atoms at rest. Velocities are for the γ ray of 37.13 keV. The coupling is eQVzz, for the ground level's tabulated quadrupole moment Q of −543 mb (Stone, IAEA, INDC(NDS)-0833, 2021). A site's number counts its element's sites in the structure's order.", "The isomer shift is against InSb, from the density at the nucleus by a straight line that is fitted to the measured shifts of 16 sites. In our tests that line put InSb itself at +0.47 mm/s, and not at zero. How well it ranks similar crystals hasn't been tested.", "Spin–orbit coupling is left out, which can move the gradients at and beside Sb. In our tests it moved some heavy elements' by next to nothing, and Bi's in Bi₂Se₃ by over half.", "The remaining notes are on the crystal's structure and ground state.", "Without spin–orbit coupling, a narrow gap in r²SCAN+rVV10 of a compound of Sb, Te, Hg or Tl can be too wide as well as too narrow."], "structure": {"cell": {"a": 11.449, "b": 3.902, "c": 11.624, "beta": 100.1}, "sites": [["La", "2e", 0.1858, 0.25, 0.0255], ["Sb", "2e", 0.336, 0.25, 0.4172], ["Sb", "2e", 0.5838, 0.25, 0.1634], ["Sb", "2e", 0.9718, 0.25, 0.6979], ["S", "2e", 0.122, 0.25, 0.4484], ["S", "2e", 0.272, 0.25, 0.7894], ["S", "2e", 0.62, 0.25, 0.4417], ["S", "2e", 0.6176, 0.25, 0.96], ["S", "2e", 0.7873, 0.25, 0.7774], ["S", "2e", 0.9604, 0.25, 0.121]], "relaxed_in": "r²SCAN+rVV10", "starting_structure": "a calculated one from the Open Quantum Materials Database"}, "values": {"sites": {"Sb1": {"isomer_shift_mm_per_s": -6.04, "quadrupole_coupling_mm_per_s": 7.69, "Vzz_1e21_V_per_m2": -17.5, "asymmetry": 0.44, "Vzz_axis": "at 46° to its shortest bond (to S)"}, "Sb2": {"isomer_shift_mm_per_s": -5.38, "quadrupole_coupling_mm_per_s": 9.92, "Vzz_1e21_V_per_m2": -22.6, "asymmetry": 0.23, "Vzz_axis": "at 38° to its shortest bond (to S)"}, "Sb3": {"isomer_shift_mm_per_s": -6.59, "quadrupole_coupling_mm_per_s": 10.35, "Vzz_1e21_V_per_m2": -23.6, "asymmetry": 0.11, "Vzz_axis": "towards a neighbouring S"}}, "mean_isomer_shift_mm_per_s": -6.0}, "ground_state": {"method": "r²SCAN+rVV10", "program": "dft", "energy_above_hull_meV_per_atom": 4, "magnetic_order": "none"}, "notes_on_the_results": {"notes": ["By Löwdin's projections, Sb1's valence shell holds 1.87 s and 2.36 p electrons, of which the p orbital along the axis of Vzz holds 0.89 electrons, and the two across it 0.73 each on average; Sb2's valence shell holds 1.83 s and 2.39 p electrons, of which the p orbital along the axis of Vzz holds 0.93 electrons, and the two across it 0.73 each on average; Sb3's valence shell holds 1.87 s and 2.31 p electrons, of which the p orbital along the axis of Vzz holds 0.86 electrons, and the two across it 0.73 each on average. These counts move charge from anions to cations, so they compare only between sites with like neighbours, and to about 0.03 electron. In our tests an imbalance of under 0.2 electron followed the gradient poorly. In a few test crystals an s electron was worth about −19 mm/s of shift, and a p electron +1."]}, "run_times": {"this_property": ["r²SCAN+rVV10 single point with electric field gradients (20 atoms, 90 k-points): 12 s on 16 vCPUs (AMD EPYC).", "r²SCAN+rVV10 single point (20 atoms, 90 k-points): 23 s on 16 vCPUs (AMD EPYC).", "Together these used 9.3 vCPU-minutes."]}}